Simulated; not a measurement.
{"material": "amorphous SiO₂/largely crystalline HfO₂ with an oxide layer of 50% Dy and 50% Zr, at 10.9×10¹⁴ cations/cm²", "family": "thinner and thicker dipole layers between amorphous silica and largely crystalline hafnia", "design": {"dopant": "Dy", "codopant": "Zr", "share": 50, "cations": 12}, "added_cations_1e14_per_cm2": {"Dy": 5.44, "Zr": 5.44}, "method": "Learned potentials made this structure. NEP89 quenched the two films, and PET-MAD relaxed them, and then, with every mass set to 25 u, melted the middle of the stack at 5000 K, held it at 3200 K for 4.5 ps, cooled it to 1400 K in 9 ps and then to 100 K, and relaxed it. r²SCAN in our DFT code at 500 eV (PAW, Γ point, dipole correction) then relaxed it for up to 12 steps, towards 0.12 eV/Å. Atoms tagged 0 stayed where the potentials put them, and those tagged 2 moved as one body. The undoped stacks' and crystalline oxides' values were calculated beforehand in our DFT code, with the same PAW files. A threshold shift is the vacuum step of a blank, which is the same stack with a layer of HfO₂, less this stack's. The learned potential is poor for open 4f shells, so it melted Y in place of Dy, and only the DFT relaxation tells the two apart. There Dy is trivalent, with its 4f electrons held in the core, so their levels are left out of the gap. The blank's layer has as many cations as this one. What HSE06 adds to the blank is taken from a blank with eight. No cell was tested for whether bonds still join the silica to the hafnia.", "check_against_measurements": "At this dose the method failed its check. With La, Al and Y, mean shifts from the blank were 0.37 V off, where predicting no shift gives 0.29, though the three came out in the measured order. From the stack with no layer, which wasn't the check's zero, they were 0.20 V off. The measured values were interpolated or scaled from other doses, and the other elements and quantities are unchecked at this one. Measured with Dy alone, in other stacks: about −0.25 V from a 1 nm cap, of which an unknown share reached the interface (Van Elshocht et al., Journal of Vacuum Science and Technology B 27, 209, 2009). No measured shift was compared for Zr.", "limits": "There is no silicon channel, gate metal or fixed charge, and the layer was put at the interface by hand. The potentials have no explicit long-range electrostatics. PET-MAD's energies favour large dipoles more than r²SCAN's do, so it probably exaggerates differences between layers. The slab's free faces can set its gap. The melt's height is fixed by an assumed volume for each oxide, which the added thickness mostly repeats.", "note": "This is one small glass. Its step scatters from glass to glass by 0.6 to 1.2 V, depending on the layer, so only the mean of many is a prediction. A state's shares are as our DFT code divides it among the atoms, and another division would give other shares.", "caution": "Some of these results are doubtful; see the notes after them.", "zero_of_the_shifts": "The blank only adds HfO₂ to HfO₂, which should shift nothing, yet its vacuum step lies 0.41 ± 0.05 V from that of the stack with no layer, for an unknown cause. So the zero of these shifts is unsure by about that much, and those from the blank were mostly more negative than the measured ones. This layer's mean shift is negative from the blank and positive from the stack with no layer, so the calculation doesn't show which way it moves a threshold.", "threshold_shift_of_all_cells_V": {"mean": -0.297, "standard_error": 0.068, "cells": 128, "mean_from_the_stack_with_no_layer": 0.113}, "r2SCAN": {"vacuum_step_hafnia_less_silica_eV": -1.26, "slab_gap_eV": 4.001, "highest_filled_state_shares": {"O": 0.94, "Si": 0.0, "Hf": 0.05, "Dy": 0.0, "Zr": 0.01}, "lowest_empty_state_shares": {"O": 0.42, "Si": 0.0, "Hf": 0.33, "Dy": 0.03, "Zr": 0.23}, "threshold_shift_V": 0.009, "largest_force_left_eV_per_angstrom": 0.419, "dopants": {"Dy": {"effective_coordination_number": 5.3, "oxygen_bond_angstrom": 2.251, "share_of_its_oxygens_on_Si": 0.28, "share_of_its_oxygens_on_Hf": 0.6}, "Zr": {"effective_coordination_number": 5.26, "oxygen_bond_angstrom": 2.08, "share_of_its_oxygens_on_Si": 0.27, "share_of_its_oxygens_on_Hf": 0.63}}, "Si_O_Si_bridges": 42, "oxygens_on_one_Si": 12, "O_O_bonds": 0}, "structure_from_the_learned_potentials": {"cell_angstrom": [10.5, 10.5, 30.0], "elements": "O O O O Si O O Si Si Si O O Si O O O O Si Si O O O O O Si Si O Si O O O O O Si Si Si O Si Si Si Si O O O O O O Si O O O O O O O O O O Si Si Si O O Si O O Si O O O Si O O O Hf O O Hf O O O Hf O O Hf O Hf Hf O O O O Hf Hf Hf O O O Hf Hf O O O O O O O Hf Hf Hf Hf O O Hf Hf O O O O Hf O O Hf Hf O Hf O Hf O O O Hf O O O O O O Hf O O O O O O O O O O Dy O O O O Zr Zr Zr Dy Dy O Dy O O Zr O O O O O O O O Zr Dy O Zr Dy", "tags": "010010111110011101101110100110101000000001110010011010100001000001101110212112121222212221121112211222222211111112221111121121121212121222221211111111111111111111111111111111111", "positions_angstrom": [[6.782, 2.084, 7.258], [8.828, 8.918, 10.445], [2.41, 1.189, 8.055], [6.141, 0.869, 5.018], [0.949, 6.636, 11.916], [6.708, 7.78, 6.287], [5.572, 7.142, 11.666], [1.125, 2.598, 11.053], [10.45, 4.79, 9.495], [5.667, 1.372, 12.863], [2.499, 2.894, 11.872], [4.824, 8.987, 5.139], [7.979, 6.825, 6.705], [5.838, 6.687, 14.172], [4.698, 6.303, 9.364], [0.398, 5.983, 10.507], [10.348, 5.186, 7.94], [2.267, 0.464, 9.489], [8.064, 7.71, 9.607], [9.706, 1.882, 7.661], [1.122, 1.09, 10.441], [5.256, 2.455, 11.734], [9.001, 4.12, 9.86], [5.014, 4.557, 7.455], [4.898, 10.445, 10.567], [10.426, 5.354, 6.325], [1.465, 5.712, 5.873], [8.467, 0.642, 13.739], [2.048, 9.404, 9.137], [2.702, 5.34, 8.15], [1.026, 3.598, 9.788], [10.083, 3.88, 5.768], [5.391, 5.155, 16.588], [9.359, 0.531, 8.495], [7.016, 2.098, 5.645], [4.957, 0.007, 5.746], [5.346, 5.989, 5.197], [6.513, 0.741, 8.115], [1.21, 9.049, 7.778], [5.143, 7.518, 5.806], [9.977, 2.309, 6.114], [6.534, 8.168, 9.338], [0.15, 8.049, 12.097], [0.596, 5.634, 13.208], [9.336, 6.486, 5.829], [7.905, 10.429, 8.134], [3.581, 0.807, 10.32], [2.366, 6.455, 7.024], [0.948, 1.643, 5.779], [5.203, 10.432, 12.196], [6.044, 0.729, 9.69], [7.331, 5.355, 6.894], [8.163, 8.118, 13.01], [8.602, 1.874, 5.305], [4.068, 3.864, 9.986], [1.222, 7.476, 7.569], [6.362, 3.542, 5.245], [3.753, 7.246, 6.669], [2.174, 0.802, 6.459], [5.285, 7.563, 10.136], [5.979, 4.816, 6.175], [10.334, 9.829, 8.054], [5.356, 10.391, 7.344], [4.13, 4.898, 8.772], [1.809, 9.721, 6.431], [2.488, 7.018, 12.013], [3.998, 3.518, 11.585], [3.577, 0.885, 5.639], [9.044, 1.21, 9.962], [7.968, 10.231, 14.997], [9.268, 8.841, 12.02], [8.545, 7.534, 8.024], [7.729, 5.545, 23.155], [6.913, 8.112, 16.576], [2.477, 6.664, 23.452], [9.222, 8.79, 19.934], [2.416, 4.194, 20.873], [9.479, 1.413, 23.453], [1.043, 9.64, 20.002], [7.727, 8.071, 22.963], [2.835, 2.802, 15.924], [4.227, 4.081, 24.552], [4.219, 2.824, 22.969], [5.977, 8.037, 24.915], [2.477, 1.416, 23.453], [8.752, 10.096, 17.726], [5.979, 6.663, 23.447], [4.226, 9.33, 24.55], [2.48, 5.23, 24.982], [0.158, 4.713, 15.813], [6.741, 4.045, 20.303], [0.724, 8.071, 22.966], [9.683, 0.169, 19.484], [1.244, 6.381, 15.206], [1.346, 2.417, 17.25], [5.98, 5.229, 24.975], [0.725, 2.822, 22.971], [2.396, 0.666, 17.573], [8.177, 1.226, 16.562], [5.978, 1.413, 23.452], [9.478, 2.786, 24.923], [2.475, 8.038, 24.921], [5.977, 10.477, 24.978], [2.478, 10.479, 24.979], [4.227, 0.298, 23.16], [7.727, 2.821, 22.968], [4.531, 4.382, 19.222], [7.745, 5.76, 20.779], [7.872, 2.528, 20.919], [0.72, 3.118, 20.785], [2.515, 0.471, 19.62], [2.582, 7.177, 21.017], [9.356, 3.999, 20.845], [0.727, 9.326, 24.55], [7.728, 9.326, 24.549], [9.478, 10.476, 24.98], [2.441, 1.686, 21.28], [9.608, 1.395, 21.284], [4.215, 7.283, 18.692], [7.855, 8.239, 18.345], [6.862, 2.667, 17.039], [7.728, 0.296, 23.161], [4.186, 3.13, 20.75], [4.577, 7.908, 20.516], [9.477, 8.034, 24.918], [0.506, 7.805, 20.756], [0.017, 7.921, 15.022], [7.729, 4.079, 24.548], [5.985, 6.628, 21.357], [9.476, 5.228, 24.977], [8.412, 5.961, 14.455], [0.728, 4.078, 24.555], [4.164, 1.75, 19.309], [5.976, 2.789, 24.92], [0.73, 1.641, 19.303], [0.728, 0.295, 23.16], [0.73, 5.543, 23.162], [2.476, 2.788, 24.925], [9.479, 6.662, 23.448], [4.219, 8.073, 22.966], [6.345, 8.948, 19.657], [4.226, 5.547, 23.161], [1.694, 6.344, 17.123], [9.411, 6.691, 21.422], [5.938, 1.691, 21.277], [1.137, 3.96, 18.526], [9.996, 1.857, 16.932], [10.288, 2.81, 12.017], [7.793, 1.181, 19.421], [4.263, 4.231, 14.897], [7.838, 4.21, 12.487], [9.214, 7.17, 17.201], [3.23, 6.251, 14.859], [8.535, 4.444, 18.107], [7.186, 6.224, 12.666], [6.474, 4.362, 18.054], [8.451, 2.752, 11.072], [9.564, 4.129, 13.944], [4.867, 7.357, 16.379], [7.318, 1.289, 12.711], [2.658, 5.69, 19.065], [0.493, 6.392, 19.422], [5.114, 1.733, 14.32], [8.547, 7.8, 15.203], [5.708, 0.249, 17.452], [9.432, 10.333, 12.719], [4.306, 4.575, 12.737], [4.412, 8.93, 10.276], [8.916, 1.969, 14.575], [4.05, 9.061, 15.184], [7.228, 6.416, 19.012], [7.997, 6.52, 10.706], [10.176, 5.449, 17.756], [4.098, 7.672, 13.248], [4.041, 9.83, 20.246], [5.79, 0.372, 19.4], [4.12, 0.57, 16.025]]}, "structure_after_r2SCAN": {"cell_angstrom": [10.5, 10.5, 30.0], "elements": "O O O O Si O O Si Si Si O O Si O O O O Si Si O O O O O Si Si O Si O O O O O Si Si Si O Si Si Si Si O O O O O O Si O O O O O O O O O O Si Si Si O O Si O O Si O O O Si O O O Hf O O Hf O O O Hf O O Hf O Hf Hf O O O O Hf Hf Hf O O O Hf Hf O O O O O O O Hf Hf Hf Hf O O Hf Hf O O O O Hf O O Hf Hf O Hf O Hf O O O Hf O O O O O O Hf O O O O O O O O O O Dy O O O O Zr Zr Zr Dy Dy O Dy O O Zr O O O O O O O O Zr Dy O Zr Dy", "tags": "010010111110011101101110100110101000000001110010011010100001000001101110212112121222212221121112211222222211111112221111121121121212121222221211111111111111111111111111111111111", "positions_angstrom": [[6.782, 2.084, 7.258], [8.958, 8.882, 10.39], [2.41, 1.189, 8.055], [6.141, 0.869, 5.018], [1.133, 6.564, 11.813], [6.708, 7.78, 6.287], [5.744, 7.067, 11.612], [1.226, 2.574, 11.022], [10.534, 4.752, 9.464], [5.888, 1.325, 12.743], [2.62, 2.85, 11.827], [4.824, 8.987, 5.139], [7.979, 6.825, 6.705], [6.058, 6.613, 14.066], [4.733, 6.291, 9.343], [0.523, 5.952, 10.427], [10.348, 5.186, 7.94], [2.309, 0.433, 9.478], [8.134, 7.701, 9.596], [9.706, 1.882, 7.661], [1.182, 1.06, 10.443], [5.406, 2.387, 11.624], [9.092, 4.097, 9.84], [5.014, 4.557, 7.455], [4.95, 10.38, 10.552], [10.426, 5.354, 6.325], [1.465, 5.712, 5.873], [8.708, 0.562, 13.617], [2.08, 9.38, 9.119], [2.702, 5.34, 8.15], [1.118, 3.56, 9.745], [10.083, 3.88, 5.768], [5.74, 4.94, 16.302], [9.359, 0.531, 8.495], [7.016, 2.098, 5.645], [4.957, 0.007, 5.746], [5.346, 5.989, 5.197], [6.513, 0.741, 8.115], [1.21, 9.049, 7.778], [5.143, 7.518, 5.806], [9.977, 2.309, 6.114], [6.6, 8.174, 9.361], [0.389, 8.012, 11.968], [0.769, 5.528, 13.071], [9.336, 6.486, 5.829], [7.905, 10.429, 8.134], [3.63, 0.74, 10.318], [2.366, 6.455, 7.024], [0.948, 1.643, 5.779], [5.348, 10.392, 12.154], [6.07, 0.691, 9.68], [7.331, 5.355, 6.894], [8.44, 8.048, 12.929], [8.602, 1.874, 5.305], [4.134, 3.802, 9.921], [1.222, 7.476, 7.569], [6.362, 3.542, 5.245], [3.753, 7.246, 6.669], [2.174, 0.802, 6.459], [5.358, 7.522, 10.126], [5.979, 4.816, 6.175], [10.334, 9.829, 8.054], [5.356, 10.391, 7.344], [4.13, 4.898, 8.772], [1.809, 9.721, 6.431], [2.684, 6.878, 11.893], [4.128, 3.446, 11.509], [3.577, 0.885, 5.639], [9.084, 1.172, 9.968], [8.185, 10.066, 14.79], [9.502, 8.796, 11.925], [8.545, 7.534, 8.024], [8.293, 5.139, 22.728], [7.358, 7.852, 16.391], [3.041, 6.258, 23.025], [9.758, 8.533, 19.566], [2.995, 3.822, 20.532], [10.043, 1.006, 23.026], [1.6, 9.259, 19.441], [8.291, 7.665, 22.536], [3.128, 2.604, 15.694], [4.791, 3.674, 24.125], [4.783, 2.418, 22.542], [6.542, 7.63, 24.488], [3.041, 1.009, 23.026], [9.218, 9.589, 17.281], [6.543, 6.256, 23.02], [4.791, 8.923, 24.123], [3.044, 4.824, 24.555], [0.455, 4.384, 15.653], [7.053, 3.63, 20.142], [1.288, 7.664, 22.539], [10.282, -0.118, 18.88], [1.541, 6.164, 15.046], [1.689, 2.082, 16.974], [6.545, 4.822, 24.549], [1.29, 2.415, 22.544], [2.852, 0.382, 17.217], [8.373, 0.872, 16.477], [6.542, 1.007, 23.025], [10.042, 2.379, 24.497], [3.039, 7.631, 24.494], [6.542, 10.071, 24.552], [3.043, 10.073, 24.553], [4.791, -0.108, 22.733], [8.291, 2.415, 22.541], [4.978, 4.043, 18.822], [8.314, 5.274, 20.355], [8.435, 2.162, 20.45], [1.275, 2.785, 20.45], [3.064, 0.126, 19.248], [3.122, 6.811, 20.666], [9.887, 3.614, 20.658], [1.291, 8.92, 24.124], [8.292, 8.919, 24.122], [10.042, 10.069, 24.553], [3.034, 1.307, 20.906], [10.129, 0.997, 20.814], [4.695, 6.937, 18.385], [8.349, 7.868, 18.146], [7.337, 2.568, 16.822], [8.292, -0.11, 22.735], [4.776, 2.78, 20.378], [5.11, 7.539, 20.206], [10.041, 7.628, 24.491], [0.987, 7.538, 20.381], [0.465, 7.814, 14.904], [8.293, 3.673, 24.122], [6.539, 6.241, 20.966], [10.041, 4.822, 24.551], [8.709, 5.911, 14.317], [1.292, 3.671, 24.128], [4.724, 1.406, 18.91], [6.541, 2.382, 24.493], [1.346, 1.325, 18.995], [1.292, -0.112, 22.734], [1.294, 5.137, 22.735], [3.04, 2.382, 24.498], [10.044, 6.256, 23.022], [4.783, 7.667, 22.539], [6.859, 8.624, 19.384], [4.791, 5.141, 22.734], [2.065, 5.976, 16.914], [9.882, 6.366, 20.99], [6.545, 1.202, 20.862], [1.539, 3.618, 18.286], [10.334, 1.317, 16.962], [10.381, 2.784, 11.961], [8.323, 0.851, 18.874], [4.495, 4.06, 14.734], [7.926, 4.134, 12.462], [9.649, 6.763, 16.96], [3.485, 6.13, 14.679], [8.952, 4.172, 18.372], [7.392, 6.172, 12.606], [6.798, 4.196, 17.815], [8.504, 2.737, 11.025], [9.74, 4.019, 13.846], [5.323, 7.157, 16.127], [7.533, 1.218, 12.607], [3.133, 5.376, 18.777], [1.01, 6.059, 19.159], [5.417, 1.743, 14.209], [8.975, 7.755, 15.066], [6.38, 0.045, 17.075], [9.699, 10.29, 12.602], [4.513, 4.512, 12.614], [4.45, 8.862, 10.306], [9.167, 1.83, 14.516], [4.446, 8.931, 15.016], [7.556, 6.09, 18.692], [8.126, 6.476, 10.642], [10.597, 5.092, 17.589], [4.275, 7.587, 13.149], [4.565, 9.469, 19.859], [6.305, 0.022, 19.096], [4.584, 0.392, 15.812]]}, "notes_on_the_results": {"known_limit": "Where our DFT code holds a lanthanide's 4f shell in the core, it uses pslibrary's PAW files with an added f projector. That projector was set by agreement with VASP, so a repeat in VASP isn't wholly independent. "}, "run_times": ["melt and quench of 2 cells with the learned potential PET-MAD, 64 runs (177 atoms): 2,281 to 5,021 s each on 4 vCPUs (AMD EPYC, Intel Xeon).", "r²SCAN relaxation in our DFT code, 128 runs (177 atoms): 111 to 1,542 s each on 16 vCPUs (AMD EPYC, Intel Xeon).", "HSE06 single point in our DFT code, 4 runs (177 atoms): 526 to 774 s each on 16 vCPUs (AMD EPYC)."]}